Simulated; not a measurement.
{"formula": "TlGaOS", "space_group": "Pca2_1", "property": "spin–orbit splittings at the band edges", "method": {"name": "r²SCAN with spin–orbit coupling", "program": "dft", "known_error": "In our tests on 11 semiconductors with no atom heavier than tellurium, r²SCAN's split-off energies were typically 5% under the measured ones (in Carrier and Wei, arXiv:cond-mat/0403409), while its gaps are usually too narrow, and its spin splittings have had only one test against measurement (Sakano et al., arXiv:1205.3005)."}, "notes": ["The bands, and so the gap, were made self-consistent with spin–orbit coupling, with no atom moved.", "Coordinates of k are in the reciprocal axes of the conventional cell.", "The remaining notes are on the crystal's structure and ground state.", "The gap in r²SCAN+rVV10 is typically 20 to 30% too narrow, by our tests.", "With spin–orbit coupling a gap in r²SCAN+rVV10 is usually too narrow, so it needn't be nearer the real one than the gap without."], "values": {"r²SCAN_gap_without_the_coupling_eV": 1.71, "r²SCAN_gap_with_the_coupling_eV": 1.55, "valence_top_at": "near k = (0, 0.5, 0.34)", "conduction_bottom_at": "near k = (0.25, 0.33, 0)", "valence_spin_splitting_meV": 0, "conduction_spin_splitting_meV": 48}, "structure": {"cell": {"a": 5.615, "b": 11.299, "c": 5.228}, "sites": [["Tl", "4a", 0.006, 0.1211, 0], ["Ga", "4a", 0.0827, 0.4234, 0.4332], ["O", "4a", 0.1307, 0.4715, 0.0925], ["S", "4a", 0.0005, 0.2374, 0.4951]], "relaxed_in": "r²SCAN+rVV10", "starting_structure": "a calculated one from the Open Quantum Materials Database"}, "ground_state": {"method": "r²SCAN+rVV10", "program": "dft", "energy_above_hull_meV_per_atom": 39, "magnetic_order": "none"}, "notes_on_the_results": {"notes": ["Without the coupling, neither edge is a threefold level that lies clear of the other bands, so no split-off energy is given.", "Spins at the valence edge: the band's two branches lie within 1 meV of each other. The edge lies 0.188 Å⁻¹ from the zone-boundary point k = (0, 0.5, 0.5), where time reversal makes them meet, and 320 meV higher than the band there. That is more than the splitting, so the edge has been moved by something else, and no linear coefficient describes it.", "Spins at the conduction edge: the band's two branches lie 48 meV apart, with their spins along [1 0 0]. The edge is a valley away from the k-points at which time reversal makes them meet, so it has no linear coefficient.", "The remaining notes are on the crystal's structure and ground state.", "The crystal's relaxation began in space group P2_1 with 16 atoms in the primitive cell, and ended within 0.03 Å of the higher symmetry of space group Pca2_1."]}, "run_times": {"this_property": ["r²SCAN single point (16 atoms, 24 k-points): 14 s on 4 vCPUs (Intel Xeon).", "r²SCAN single point (16 atoms, 120 k-points): 18 s on 16 vCPUs (Intel Xeon).", "r²SCAN single point with band energies, 2 runs (16 atoms, 24 k-points): 20 s (bands at 90 k-points) and 24 s (bands at 62 k-points) on 16 vCPUs (Intel Xeon).", "r²SCAN single point with band energies (16 atoms, 24 k-points, bands at 20 k-points): 20 s on 4 vCPUs (Intel Xeon).", "r²SCAN+SOC single point with band energies (16 atoms, 24 k-points, with a search for the band edges over many further k-points): 1.7 min on 16 vCPUs (Intel Xeon).", "Together these used 46 vCPU-minutes."]}}